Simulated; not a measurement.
{"material": "Ge/In₀.₁₂₅Ga₀.₈₇₅As₀.₅₆₂₅P₀.₄₃₇₅ on GaAs(110)", "family": "junctions between semiconductors of different families", "design": {"substrate": "GaAs", "face": "110", "first": "Ge", "second": "In0.125Ga0.875As0.5625P0.4375"}, "junction": "Ge/In₀.₁₂₅Ga₀.₈₇₅As₀.₅₆₂₅P₀.₄₃₇₅ on GaAs(110)", "substrate": "GaAs", "face": "110", "method": "VASP. Each layer is strained to the substrate's lattice and relaxed in r²SCAN+rVV10. Its band edges are HSE06's, plus the shift that spin–orbit coupling gives the valence edge in r²SCAN. A superlattice of the two, relaxed in r²SCAN, lines them up. An alloy's conduction edge is the centre of its lowest unfolded valley. Its valence edge comes from the centre of its cell's three top levels, split again by the standard three-band formula, with its parents' calculated splitting under this strain and the cell's own strength of spin–orbit coupling.", "check_against_measurements": {"summary": "Against 14 measured junctions between families, the barrier for holes missed by 0.38 eV on average and by up to 0.75. Ten have germanium or its tin alloy as one side, six of them from one laboratory, and all ten steps came out too large in size. Only two join a III–V to a II–VI, and both came out about 0.2 eV too small. The other two, with silicon and copper chloride, came out 0.6 eV too small, and silicon-rich layers were left out of these rules after that was seen. Ten were measured on (001), where the offset depends on the interface's make-up, and all were calculated on (110). Barriers for electrons missed by 0.34 on average, their changes were no better than predicting none, and the gaps weren't scored.", "properties": {"barrier for holes": {"bar": "missed, with values 0.38 eV off on average against a bar of 0.34, though its error in a change is 0.17 where predicting no change has 0.49", "least_change_taken_as_resolved": "0.65 eV"}}, "failed": {"barrier for electrons": "an error in a change of 0.34 eV, against a bar of 0.17 and 0.33 for predicting no change"}}, "limits": "The atoms are at rest and the interfaces abrupt. Each layer is taken as coherent and uniform, whether or not it could be grown so. This method's gaps are mostly too small, by up to about 0.3 eV in cubic III–V compounds, 0.5 in cubic II–VI ones and 0.9 in ZnO, so it can close a narrow gap that is really open. Real interfaces between families mix and dope each other, which is left out. Against the centre of the top levels in cells of 256 atoms, in r²SCAN without spin–orbit coupling, an alloy's valence edge was mostly within 0.04 eV, but up to 0.12 too low in alloys of very unlike anions, whose highest, partly localised level lay up to 0.18 above it. The small cell also mixes the valleys, so the conduction edge can lie 0.3 eV above the cell's lowest level, and is then uncertain by about 0.1.", "definition": "A barrier is the step in energy that a carrier meets in passing from the first layer into the second, as the mean of the superlattice's two interfaces. For electrons it is the second layer's conduction edge less the first's, and for holes the first layer's valence edge less the second's.", "barriers_eV": {"HSE06": {"electrons": 0.093, "holes": 0.686}, "HSE06 with spin–orbit coupling": {"electrons": 0.093, "holes": 0.723}}, "alignment_as_calculated": "of type I, with both carriers in the first layer, though its smaller barrier is near enough to zero for the method's error to change the type", "first_layer": {"material": "Ge", "cell": "four atoms", "unstrained_a_by_Vegards_law_A": 5.65, "mean_strain_in_plane_percent": 0.02, "strain_along_growth_axis_percent": 0.04, "mean_tensile_stress_in_plane_GPa": -0.0, "mean_bond_lengths_A": {"Ge–Ge": 2.447}, "band_gap_eV": {"HSE06": 0.806, "HSE06 with spin–orbit coupling": 0.711}, "HSE06_valleys_above_conduction_edge_eV": {"L": [0.0, 0.0, -0.0, -0.0], "Γ": [0.08], "Δ": [0.24, 0.24, 0.24], "X": [0.44, 0.44, 0.44]}, "r2SCAN_splitting_of_top_two_valence_bands_eV": 0.002, "structure_before_relaxing": {"cell_A": [[3.996, 0.0, 0.0], [0.0, 5.651, 0.0], [0.0, 0.0, 3.995]], "symbols": ["Ge", "Ge", "Ge", "Ge"], "positions_A": [[0.0, 0.0, 0.999], [0.0, 1.413, 2.996], [1.998, 2.826, 2.996], [1.998, 4.238, 0.999]]}, "structure_after_relaxing": {"cell_A": [[3.996, 0.0, 0.0], [0.0, 5.651, 0.0], [0.0, 0.0, 3.997]], "symbols": ["Ge", "Ge", "Ge", "Ge"], "positions_A": [[0.0, 0.0, 0.999], [-0.0, 1.413, 2.998], [1.998, 2.826, 2.998], [1.998, 4.238, 0.999]]}}, "second_layer": {"material": "In0.125Ga0.875As0.5625P0.4375", "cell": "one special quasirandom structure of 32 atoms", "unstrained_a_by_Vegards_law_A": 5.612, "mean_strain_in_plane_percent": 0.69, "strain_along_growth_axis_percent": -0.39, "mean_tensile_stress_in_plane_GPa": 1.2, "mean_bond_lengths_A": {"Ga–As": 2.452, "Ga–P": 2.387, "In–As": 2.586, "In–P": 2.509}, "band_gap_eV": {"HSE06": 1.585, "HSE06 with spin–orbit coupling": 1.527}, "HSE06_valleys_above_conduction_edge_eV": {"Γ": [0.0], "L": [0.24, 0.24, 0.35, 0.33], "Δ": [0.46, 0.46, 0.44], "X": [0.48, 0.48, 0.45]}, "splitting_of_top_two_valence_bands_from_its_parents_under_this_strain_eV": 0.054, "small_cells_own_highest_level_above_the_valence_edge_eV": 0.021, "structure_before_relaxing": {"cell_A": [[7.992, 0.0, 0.0], [0.0, 11.302, 0.0], [0.0, 0.0, 7.904]], "symbols": ["In", "As", "Ga", "As", "Ga", "P", "Ga", "P", "Ga", "As", "Ga", "P", "Ga", "P", "Ga", "P", "Ga", "As", "Ga", "As", "Ga", "As", "In", "As", "Ga", "As", "Ga", "As", "Ga", "P", "Ga", "P"], "positions_A": [[0.0, 0.0, 0.988], [0.0, 1.413, 2.964], [1.998, 2.826, 2.964], [1.998, 4.238, 0.988], [0.0, 0.0, 4.94], [0.0, 1.413, 6.916], [1.998, 2.826, 6.916], [1.998, 4.238, 4.94], [0.0, 5.651, 0.988], [0.0, 7.064, 2.964], [1.998, 8.476, 2.964], [1.998, 9.889, 0.988], [0.0, 5.651, 4.94], [0.0, 7.064, 6.916], [1.998, 8.476, 6.916], [1.998, 9.889, 4.94], [3.996, 0.0, 0.988], [3.996, 1.413, 2.964], [5.994, 2.826, 2.964], [5.994, 4.238, 0.988], [3.996, 0.0, 4.94], [3.996, 1.413, 6.916], [5.994, 2.826, 6.916], [5.994, 4.238, 4.94], [3.996, 5.651, 0.988], [3.996, 7.064, 2.964], [5.994, 8.476, 2.964], [5.994, 9.889, 0.988], [3.996, 5.651, 4.94], [3.996, 7.064, 6.916], [5.994, 8.476, 6.916], [5.994, 9.889, 4.94]]}, "structure_after_relaxing": {"cell_A": [[7.992, 0.0, 0.0], [0.0, 11.302, 0.0], [0.0, 0.0, 7.906]], "symbols": ["In", "As", "Ga", "As", "Ga", "P", "Ga", "P", "Ga", "As", "Ga", "P", "Ga", "P", "Ga", "P", "Ga", "As", "Ga", "As", "Ga", "As", "In", "As", "Ga", "As", "Ga", "As", "Ga", "P", "Ga", "P"], "positions_A": [[0.064, -0.028, 0.962], [0.006, 1.482, 3.068], [2.008, 2.895, 3.029], [1.99, 4.255, 0.962], [0.022, -0.07, 4.966], [0.114, 1.389, 6.804], [1.976, 2.83, 6.847], [2.004, 4.279, 4.964], [0.016, 5.73, 0.953], [0.027, 7.111, 2.979], [2.007, 8.525, 2.983], [2.08, 9.77, 0.981], [0.065, 5.685, 4.974], [0.016, 7.092, 6.9], [2.014, 8.448, 6.897], [1.993, 9.856, 4.945], [3.929, -0.077, 1.0], [3.979, 1.395, 2.981], [5.974, 2.858, 2.985], [5.996, 4.341, 1.049], [3.982, -0.112, 4.936], [3.889, 1.308, 6.908], [6.018, 2.776, 6.903], [5.985, 4.365, 4.883], [3.976, 5.722, 0.947], [3.969, 7.087, 2.994], [5.987, 8.486, 3.034], [5.914, 9.799, 0.971], [3.928, 5.674, 4.983], [3.981, 7.074, 6.888], [5.982, 8.406, 6.853], [6.004, 9.878, 4.964]]}}, "superlattice_before_relaxing": {"cell_A": [[7.992, 0.0, 0.0], [0.0, 11.302, 0.0], [0.0, 0.0, 31.799]], "symbols": ["Ge", "Ge", "Ge", "Ge", "Ge", "Ge", "Ge", "Ge", "Ge", "Ge", "Ge", "Ge", "Ge", "Ge", "Ge", "Ge", "Ge", "Ge", "Ge", "Ge", "Ge", "Ge", "Ge", "Ge", "Ge", "Ge", "Ge", "Ge", "Ge", "Ge", "Ge", "Ge", "Ge", "Ge", "Ge", "Ge", "Ge", "Ge", "Ge", "Ge", "Ge", "Ge", "Ge", "Ge", "Ge", "Ge", "Ge", "Ge", "Ge", "Ge", "Ge", "Ge", "Ge", "Ge", "Ge", "Ge", "Ge", "Ge", "Ge", "Ge", "Ge", "Ge", "Ge", "Ge", "In", "As", "Ga", "As", "Ga", "P", "Ga", "P", "Ga", "As", "Ga", "P", "Ga", "P", "Ga", "P", "Ga", "As", "Ga", "As", "Ga", "As", "In", "As", "Ga", "As", "Ga", "As", "Ga", "P", "Ga", "P", "In", "As", "Ga", "As", "Ga", "P", "Ga", "P", "Ga", "As", "Ga", "P", "Ga", "P", "Ga", "P", "Ga", "As", "Ga", "As", "Ga", "As", "In", "As", "Ga", "As", "Ga", "As", "Ga", "P", "Ga", "P"], "positions_A": [[0.0, 0.0, 0.999], [0.0, 1.413, 2.998], [1.998, 2.826, 2.998], [1.998, 4.238, 0.999], [0.0, 0.0, 4.996], [0.0, 1.413, 6.994], [1.998, 2.826, 6.994], [1.998, 4.238, 4.996], [0.0, 0.0, 8.993], [0.0, 1.413, 10.991], [1.998, 2.826, 10.991], [1.998, 4.238, 8.993], [0.0, 0.0, 12.99], [0.0, 1.413, 14.988], [1.998, 2.826, 14.988], [1.998, 4.238, 12.99], [0.0, 5.651, 0.999], [0.0, 7.064, 2.998], [1.998, 8.477, 2.998], [1.998, 9.889, 0.999], [0.0, 5.651, 4.996], [0.0, 7.064, 6.994], [1.998, 8.477, 6.994], [1.998, 9.889, 4.996], [0.0, 5.651, 8.993], [0.0, 7.064, 10.991], [1.998, 8.477, 10.991], [1.998, 9.889, 8.993], [0.0, 5.651, 12.99], [0.0, 7.064, 14.988], [1.998, 8.477, 14.988], [1.998, 9.889, 12.99], [3.996, 0.0, 0.999], [3.996, 1.413, 2.998], [5.994, 2.826, 2.998], [5.994, 4.238, 0.999], [3.996, 0.0, 4.996], [3.996, 1.413, 6.994], [5.994, 2.826, 6.994], [5.994, 4.238, 4.996], [3.996, 0.0, 8.993], [3.996, 1.413, 10.991], [5.994, 2.826, 10.991], [5.994, 4.238, 8.993], [3.996, 0.0, 12.99], [3.996, 1.413, 14.988], [5.994, 2.826, 14.988], [5.994, 4.238, 12.99], [3.996, 5.651, 0.999], [3.996, 7.064, 2.998], [5.994, 8.477, 2.998], [5.994, 9.889, 0.999], [3.996, 5.651, 4.996], [3.996, 7.064, 6.994], [5.994, 8.477, 6.994], [5.994, 9.889, 4.996], [3.996, 5.651, 8.993], [3.996, 7.064, 10.991], [5.994, 8.477, 10.991], [5.994, 9.889, 8.993], [3.996, 5.651, 12.99], [3.996, 7.064, 14.988], [5.994, 8.477, 14.988], [5.994, 9.889, 12.99], [0.064, 11.274, 16.949], [0.006, 1.482, 19.056], [2.008, 2.895, 19.017], [1.99, 4.255, 16.949], [0.022, 11.232, 20.954], [0.114, 1.389, 22.792], [1.976, 2.83, 22.834], [2.004, 4.279, 20.951], [0.016, 5.73, 16.94], [0.027, 7.111, 18.967], [2.007, 8.525, 18.97], [2.08, 9.77, 16.969], [0.065, 5.685, 20.961], [0.016, 7.092, 22.888], [2.014, 8.448, 22.884], [1.993, 9.856, 20.932], [3.929, 11.225, 16.988], [3.979, 1.395, 18.968], [5.974, 2.858, 18.972], [5.996, 4.341, 17.037], [3.982, 11.19, 20.923], [3.889, 1.308, 22.895], [6.018, 2.776, 22.89], [5.985, 4.365, 20.871], [3.976, 5.722, 16.934], [3.969, 7.087, 18.981], [5.987, 8.486, 19.022], [5.914, 9.799, 16.959], [3.928, 5.674, 20.97], [3.981, 7.074, 22.875], [5.982, 8.406, 22.84], [6.004, 9.878, 20.952], [0.064, 11.274, 24.855], [0.006, 1.482, 26.961], [2.008, 2.895, 26.923], [1.99, 4.255, 24.855], [0.022, 11.232, 28.859], [0.114, 1.389, 30.698], [1.976, 2.83, 30.74], [2.004, 4.279, 28.857], [0.016, 5.73, 24.846], [0.027, 7.111, 26.872], [2.007, 8.525, 26.876], [2.08, 9.77, 24.874], [0.065, 5.685, 28.867], [0.016, 7.092, 30.793], [2.014, 8.448, 30.79], [1.993, 9.856, 28.838], [3.929, 11.225, 24.894], [3.979, 1.395, 26.874], [5.974, 2.858, 26.878], [5.996, 4.341, 24.942], [3.982, 11.19, 28.829], [3.889, 1.308, 30.801], [6.018, 2.776, 30.796], [5.985, 4.365, 28.776], [3.976, 5.722, 24.84], [3.969, 7.087, 26.887], [5.987, 8.486, 26.928], [5.914, 9.799, 24.865], [3.928, 5.674, 28.876], [3.981, 7.074, 30.781], [5.982, 8.406, 30.746], [6.004, 9.878, 28.857]]}, "superlattice_after_relaxing": {"cell_A": [[7.992, 0.0, 0.0], [0.0, 11.302, 0.0], [0.0, 0.0, 31.799]], "symbols": ["Ge", "Ge", "Ge", "Ge", "Ge", "Ge", "Ge", "Ge", "Ge", "Ge", "Ge", "Ge", "Ge", "Ge", "Ge", "Ge", "Ge", "Ge", "Ge", "Ge", "Ge", "Ge", "Ge", "Ge", "Ge", "Ge", "Ge", "Ge", "Ge", "Ge", "Ge", "Ge", "Ge", "Ge", "Ge", "Ge", "Ge", "Ge", "Ge", "Ge", "Ge", "Ge", "Ge", "Ge", "Ge", "Ge", "Ge", "Ge", "Ge", "Ge", "Ge", "Ge", "Ge", "Ge", "Ge", "Ge", "Ge", "Ge", "Ge", "Ge", "Ge", "Ge", "Ge", "Ge", "In", "As", "Ga", "As", "Ga", "P", "Ga", "P", "Ga", "As", "Ga", "P", "Ga", "P", "Ga", "P", "Ga", "As", "Ga", "As", "Ga", "As", "In", "As", "Ga", "As", "Ga", "As", "Ga", "P", "Ga", "P", "In", "As", "Ga", "As", "Ga", "P", "Ga", "P", "Ga", "As", "Ga", "P", "Ga", "P", "Ga", "P", "Ga", "As", "Ga", "As", "Ga", "As", "In", "As", "Ga", "As", "Ga", "As", "Ga", "P", "Ga", "P"], "positions_A": [[0.026, 0.01, 0.994], [-0.002, 1.516, 2.942], [1.998, 2.935, 2.96], [1.985, 4.277, 0.91], [-0.004, 0.104, 4.95], [-0.001, 1.51, 6.954], [1.998, 2.92, 6.981], [1.999, 4.324, 4.976], [0.0, 0.093, 8.944], [-0.001, 1.5, 10.937], [1.996, 2.916, 10.985], [1.998, 4.333, 8.984], [0.001, 0.102, 12.936], [0.004, 1.53, 14.899], [2.018, 2.894, 14.941], [2.008, 4.354, 12.975], [0.019, 5.751, 0.976], [0.007, 7.169, 2.979], [1.996, 8.572, 3.018], [1.994, 9.861, 0.958], [-0.003, 5.732, 4.966], [0.001, 7.156, 6.964], [1.997, 8.575, 6.99], [1.998, 9.999, 4.996], [0.0, 5.749, 8.972], [-0.001, 7.157, 10.976], [1.993, 8.574, 11.005], [1.995, 9.982, 8.996], [0.004, 5.76, 12.983], [0.008, 7.104, 15.03], [2.018, 8.516, 15.003], [1.999, 9.987, 13.017], [3.978, -0.023, 1.03], [3.996, 1.511, 2.955], [5.992, 2.944, 3.009], [6.0, 4.367, 1.034], [3.998, 0.107, 4.968], [3.996, 1.507, 6.977], [5.992, 2.919, 7.01], [5.991, 4.32, 5.019], [3.994, 0.091, 8.974], [3.997, 1.504, 10.972], [5.995, 2.92, 10.989], [5.992, 4.337, 8.997], [3.994, 0.099, 12.974], [3.987, 1.439, 15.013], [5.969, 2.879, 14.922], [5.984, 4.355, 12.975], [3.971, 5.734, 0.965], [3.988, 7.166, 2.964], [5.996, 8.575, 2.975], [6.004, 9.897, 0.921], [3.998, 5.737, 4.958], [3.993, 7.158, 6.956], [5.993, 8.571, 6.976], [5.992, 9.985, 4.976], [3.994, 5.751, 8.963], [3.996, 7.173, 10.956], [5.997, 8.578, 10.99], [5.995, 9.982, 8.981], [3.993, 5.767, 12.946], [3.993, 7.074, 15.002], [5.98, 8.487, 14.961], [5.993, 9.986, 13.003], [0.049, 11.273, 16.939], [0.014, 1.376, 19.116], [2.011, 2.782, 19.067], [1.999, 4.195, 17.034], [0.028, 11.128, 21.002], [0.116, 1.294, 22.834], [1.974, 2.738, 22.852], [2.004, 4.196, 20.977], [0.0, 5.631, 16.973], [0.026, 7.018, 18.994], [2.014, 8.44, 18.964], [2.088, 9.782, 17.0], [0.069, 5.606, 20.991], [0.015, 7.001, 22.918], [2.015, 8.35, 22.894], [1.996, 9.752, 20.944], [3.945, 11.252, 16.953], [3.978, 1.297, 19.013], [5.979, 2.73, 18.963], [5.994, 4.188, 16.987], [3.982, 11.087, 20.953], [3.891, 1.22, 22.911], [6.022, 2.689, 22.867], [5.991, 4.283, 20.836], [3.997, 5.632, 16.974], [3.975, 6.992, 19.019], [5.985, 8.388, 19.052], [5.908, 9.786, 17.034], [3.93, 5.587, 21.006], [3.985, 6.979, 22.912], [5.982, 8.314, 22.862], [6.006, 9.784, 20.978], [0.062, 11.189, 24.91], [0.006, 1.398, 27.024], [2.008, 2.807, 26.93], [1.99, 4.162, 24.868], [0.018, 11.124, 28.909], [0.101, 1.246, 30.799], [1.946, 2.759, 30.782], [1.994, 4.174, 28.866], [0.016, 5.634, 24.867], [0.028, 7.02, 26.886], [2.01, 8.431, 26.86], [2.08, 9.684, 24.871], [0.06, 5.582, 28.87], [0.007, 7.03, 30.772], [1.996, 8.404, 30.777], [1.992, 9.763, 28.808], [3.928, 11.138, 24.909], [3.975, 1.307, 26.888], [5.971, 2.766, 26.88], [5.999, 4.24, 24.937], [3.981, 11.089, 28.831], [3.9, 1.27, 30.768], [6.046, 2.726, 30.856], [5.988, 4.259, 28.783], [3.978, 5.621, 24.868], [3.968, 6.986, 26.914], [5.984, 8.387, 26.924], [5.913, 9.713, 24.876], [3.929, 5.57, 28.908], [3.987, 7.037, 30.783], [5.994, 8.395, 30.775], [6.001, 9.785, 28.837]]}, "run_times": ["r²SCAN+rVV10 relaxation of a strained layer in VASP, 2 runs (4 to 32 atoms): 121 to 1,491 s each on 16 vCPUs (AMD EPYC, Intel Xeon).", "r²SCAN and HSE06 levels of a strained layer in VASP, 2 runs (4 to 32 atoms): 413 to 2,308 s each on 16 vCPUs (AMD EPYC).", "r²SCAN levels of a strained layer, without and with spin–orbit coupling, in VASP, 2 runs (4 to 32 atoms): 45 to 967 s each on 16 vCPUs (AMD EPYC).", "r²SCAN relaxation of the superlattice in VASP (128 atoms): 2,737 s on 60 vCPUs (AMD EPYC)."]}